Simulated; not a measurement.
{"fragment": "Mo((CH3)3CN)2(N(CH3)2)2", "formula": "MoC12H30N4", "covered_by": "NH*, 15 in the cell, or 9.0 a nm²", "face": "Mo(321)", "about": "Part of a network of reactions for the thermal atomic layer deposition of Mo on itself. The slab was cut from the crystal at rev-vdW-DF2's lattice (a = 3.149 Å), and is 8.2 Å thick, with its lowest 45% of atoms held. It has narrow (110) terraces, between close-packed steps. In rev-vdW-DF2's tests of this slab with Cl, CO and an adatom, a finer k-mesh than the energies' moved an energy of adsorption by up to 0.02 eV (0.9%), a wider cell (where the site was the same) by 0.010 eV (0.5%), and more held layers by 0.007 eV (0.4%), where the percentages are of those energies' mean size.", "method": "Plane-wave PAW DFT in our DFT code. rev-vdW-DF2 made the structures and vibrations, from starts that learned potentials proposed, and r²SCAN+rVV10, optB88-vdW and RPBE are single points on those structures. optB88-vdW is close kin to rev-vdW-DF2, so their agreement shows little. RPBE has no dispersion, so it binds large fragments too weakly, to the slab and to each other. A star marks what is adsorbed. Energies are electronic, with no zero-point energy unless they say so. PET-MAD ran with D3 dispersion. The slab is Mo99, with its lowest 45 atoms held, in a cell of 1.67 nm² by 30 Å, with a dipole correction. Its k-mesh is 2×2 shifted for structures and 2×2 shifted for energies, which are extrapolated from a Gaussian smearing of 0.2 eV. Each energy had a search for lower electronic states. rev-vdW-DF2's also tested for a magnet, and the other methods have spin only where it found one. In a bond or a structure the slab's atoms are marked (s) and the layer's (l), and z is from the slab's highest atom under the layer alone. Atoms count as bonded within 1.22 times the sum of their covalent radii plus 0.1 Å, and hollows of different stacking aren't told apart. Wavenumbers are with the slab held still, so by the reduced mass the stretch of a bond to one of its atoms is too low, by up to about half where that atom is much the lighter. The layer is held still too, so the stretch of a heavy atom's bond to one of its light atoms can be several times too low. The layer's copies are spectators, and whatever the equation names is added to them. Every structure has that same count, which stay whole on the slab but are arranged anew, and its energy is taken against the layer alone, as its own search arranged it, which needn't be the lowest way. What is added can squeeze the spectators into the rest of a small cell, which can cost more than on a wide face at this coverage. Only a metal atom that is added, bare or in a complex, may bond to spectators, and not if one of its ligands is their like. Any other bond to one counts as another species, and so as another step. Whether such a layer would form, or last at a process's temperature, isn't tested here.", "the_layer_alone_in_rev-vdW-DF2": {"copies_by_their_bonds": {"N to 3 Mo": 15}}, "known_errors": ["Against 9 binding energies of H, O and small molecules on Ru, Rh and Ir, derived from measurements, the mean absolute error was 0.33 eV (29% of the mean size) in rev-vdW-DF2, 0.49 (43%) in r²SCAN+rVV10, 0.33 (29%) in optB88-vdW and 0.29 (25%) in RPBE. In rev-vdW-DF2, all of them were too strong. RPBE's error is mostly that of NH₃ and two alkanes, which it binds too weakly or not at all. In rev-vdW-DF2, 7 differences between them of over 0.2 eV (0.61 on average) were 25% off, and 100% had the right sign. So rev-vdW-DF2 missed our pass mark (0.2 eV and 25%, with differences under 50% off and 85% right in sign). Trends between faces are barely tested. No measured case had a halogen, a precursor or a large ligand, or was on Mo or a compound.", "In all 26 whole reactions that were checked against tabulated enthalpies (of metal halides, carbonyls and RuO₄), all four methods put the way from the gaseous precursor to the film too far uphill, by a mean 1.6 to 1.9 eV a molecule (47% to 57% of the mean size). Their spread doesn't show this error, and how it's shared among the steps is unknown.", "That check is of clean faces. Among spectators only two values were checked, water's binding among O on Ru and CO's barrier to burning among O on Rh (with 0.44 of a layer, against the measured 0.5), and the mean absolute error was 0.18 eV (20% of the mean size) in rev-vdW-DF2, 0.33 (37%) in r²SCAN+rVV10, 0.18 (21%) in optB88-vdW and 0.27 (30%) in RPBE. These are too few for a pass.", "A lower arrangement may exist. A fragment that is no step's reactant has seldom had such a start.", "Of 161 random states and tops on covered faces, a search twice as long from another seed found one lower by over 0.1 eV for 29 (18%), by 1.12 eV at most, and only a higher one for 25. It found one for 1 of the 2 that had none.", "In 14 random cases with no spin in the narrower cells, VASP's r²SCAN+rVV10 gave the saddles' heights over their two ends within 0.008 eV of this program's on average (1.0% of their mean size), and 0.04 eV at worst."], "search": "The learned potential PET-MAD relaxed 56 starts, and then 48 changes to the lowest. The starts brought the free molecule down onto the layer or into a hole in it, or took its poses from the clean face, so a lower form may lie behind a barrier. One more had DFT's state on the clean face, held while the spectators settled. Some were set aside, as two spectators came within bonding distance (7 starts); it broke up (4 starts). Another learned potential relaxed the lowest again. DFT relaxed 7 of the proposed structures. The given state is from one that was taken from the path of a step.", "reaction": "Mo((CH3)3CN)2(N(CH3)2)2(g) → Mo((CH3)3CN)2(N(CH3)2)2*", "its_energy_eV": {"covered": {"rev-vdW-DF2": -2.07, "r²SCAN+rVV10": -2.49, "optB88-vdW": -2.39, "RPBE": 0.85, "range": "3.34 eV, 171% of their mean size (0.42 eV without RPBE)", "signs": "differ, but only by RPBE's"}, "clean": {"rev-vdW-DF2": -4.97, "r²SCAN+rVV10": -5.71, "optB88-vdW": -4.96, "RPBE": -0.73}}, "rise_from_the_clean_face_eV": {"rev-vdW-DF2": 2.9, "r²SCAN+rVV10": 3.21, "optB88-vdW": 2.58, "RPBE": 1.58, "range": "1.63 eV, 63% of their mean size (0.63 eV without RPBE)", "signs": "agree"}, "in_rev-vdW-DF2": {"bonded": "Mo to 2 Mo; N to 1 Mo (×2)", "bonded_on_the_clean_face": "Mo to 5 Mo; N to 1 Mo (×4); C to 1 Mo; H to 1 Mo", "bonds_to_the_slab_Å": {"Mo1–Mo(s)": [3.08, 3.09], "N34–Mo(s)": [2.33], "N43–Mo(s)": [2.2]}, "own_bonds_Å": {"C2–C6": 1.54, "C6–C7": 1.54, "C6–C11": 1.53, "Mo1–N15": 1.79, "C6–N15": 1.46, "C16–C20": 1.54, "C20–C21": 1.54, "C20–C25": 1.54, "Mo1–N29": 1.77, "C20–N29": 1.45, "Mo1–N34": 2.1, "C30–N34": 1.47, "N34–C35": 1.47, "Mo1–N43": 2.13, "C39–N43": 1.48, "N43–C44": 1.48}, "bader_charge_e": -0.4, "bader_charges_e": {"Mo1": 1.89, "C2": 0.03, "C6": 0.38, "C7": 0.02, "C11": 0.03, "N15": -1.05, "C16": 0.03, "C20": 0.4, "C21": 0.03, "C25": 0.02, "N29": -1.06, "C30": 0.32, "N34": -1.07, "C35": 0.32, "C39": 0.28, "N43": -1.1, "C44": 0.27}, "work_function_eV": {"the_layer_alone": 3.01, "with_it": 2.68}, "wavenumbers_cm-1": "26 36 47 50 71 76 80 84 103 111 116 139 174 193 195 203 207 217 220 237 247 256 260 265 268 278 282 287 291 299 302 316 318 354 356 360 368 372 424 452 455 466 481 509 524 536 555 565 603 785 788 888 890 893 893 897 904 927 932 997 1006 1007 1008 1008 1011 1062 1067 1072 1097 1105 1117 1119 1122 1174 1185 1186 1192 1193 1196 1197 1208 1334 1335 1337 1337 1365 1367 1371 1372 1390 1398 1402 1407 1416 1417 1421 1423 1429 1429 1432 1434 1434 1440 1441 1444 1445 1448 1450 1451 1462 1462 2809 2861 2881 2882 2905 2907 2927 2933 2940 2941 2942 2942 2946 2947 2996 3000 3002 3003 3005 3005 3008 3009 3014 3015 3018 3022 3025 3028 3042 3043", "to_the_nearest_spectators_Å": ["H9–H(l) 2.08", "H32–H(l) 2.12", "H46–N(l) 2.51"], "structure_Å": "Mo1 0.00 0.00 3.06; C2 2.39 -2.45 4.93; H3 2.50 -1.48 5.43; H4 2.64 -3.24 5.65; H5 3.11 -2.51 4.10; C6 0.95 -2.64 4.43; C7 0.82 -4.02 3.76; H8 0.98 -4.82 4.50; H9 1.57 -4.14 2.97; H10 -0.18 -4.15 3.32; C11 -0.03 -2.53 5.60; H12 0.04 -1.53 6.06; H13 0.19 -3.29 6.36; H14 -1.07 -2.68 5.25; N15 0.67 -1.62 3.42; C16 0.01 1.63 6.73; H17 0.35 0.63 7.02; H18 -0.36 2.15 7.62; H19 0.87 2.18 6.33; C20 -1.11 1.53 5.67; C21 -2.29 0.74 6.26; H22 -1.98 -0.28 6.53; H23 -3.11 0.66 5.53; H24 -2.67 1.25 7.16; C25 -1.57 2.94 5.26; H26 -1.98 3.48 6.13; H27 -0.73 3.53 4.86; H28 -2.35 2.88 4.49; N29 -0.59 0.81 4.52; C30 2.92 0.73 3.30; H31 3.19 -0.28 2.97; H32 3.74 1.43 3.06; H33 2.80 0.71 4.40; N34 1.68 1.20 2.65; C35 1.47 2.57 3.14; H36 0.53 2.99 2.74; H37 1.42 2.58 4.24; H38 2.32 3.22 2.83; C39 -2.79 0.83 2.31; H40 -2.29 1.75 1.98; H41 -3.08 0.91 3.37; H42 -3.69 0.71 1.67; N43 -1.88 -0.33 2.12; C44 -2.55 -1.53 2.65; H45 -1.94 -2.43 2.47; H46 -3.54 -1.67 2.17; H47 -2.74 -1.43 3.74; Mo(s) 1.28 0.86 0.38; Mo(s) -0.92 -0.30 0.14; H(l) 0.93 -4.60 1.05; H(l) 4.69 0.30 1.54; N(l) -5.24 -1.18 0.39"}, "doubts": ["Some of these results are doubtful; see the notes after them."], "notes_on_the_results": {"doubts": ["On PET-MAD 9 of 56 starts of Mo((CH3)3CN)2(N(CH3)2)2* broke up, so it may split where it reaches the slab, as most of those starts put it in a ready hole in the layer. Its state is only the lowest that stayed whole.", "In rev-vdW-DF2 3 of 7 starts of Mo((CH3)3CN)2(N(CH3)2)2* on the clean face didn't stay as they were. The lowest of those became Mo((CH3)3CN)2(N(CH3)2)* + N(CH3)2*, 1.67 eV below the given state, which may be short-lived."]}, "run_times": ["a search for a fragment's layers with the learned potential PET-MAD (171 atoms): 4,834 s on 16 vCPUs (Intel Xeon).", "anneals by molecular dynamics, and relaxations with a learned potential, and not DFT (129 atoms): 99 s on one shared H100.", "relaxations with a learned potential, and not DFT, 2 runs (129 to 176 atoms): 1 to 3 s each on one shared H100.", "rev-vdW-DF2 relaxation of a slab in our DFT code, 12 runs (129 to 176 atoms): 117 to 2,676 s each on 16 vCPUs (AMD EPYC, Intel Xeon).", "rev-vdW-DF2 single point on a slab in our DFT code, with a search for lower electronic states, 4 runs (129 to 176 atoms): 97 to 1,608 s each on 16 vCPUs (AMD EPYC, Intel Xeon).", "a search for a fragment's poses with the learned potential PET-MAD (146 atoms): 4,624 s on 16 vCPUs (Intel Xeon).", "a search for a fragment's poses among spectators with the learned potential PET-MAD (176 atoms): 1,140 s on 16 vCPUs (AMD EPYC).", "a search for spectators' places around a held fragment with the learned potential PET-MAD (176 atoms): 261 s on 16 vCPUs (AMD EPYC).", "r²SCAN+rVV10 single point on a slab in our DFT code, with a search for lower electronic states, 2 runs (129 to 176 atoms): 373 to 598 s each on 16 vCPUs (AMD EPYC, Intel Xeon).", "optB88-vdW single point on a slab in our DFT code, with a search for lower electronic states, 2 runs (129 to 176 atoms): 88 to 99 s each on 16 vCPUs (AMD EPYC, Intel Xeon).", "RPBE single point on a slab in our DFT code, with a search for lower electronic states, 2 runs (129 to 176 atoms): 129 to 233 s each on 16 vCPUs (Intel Xeon).", "rev-vdW-DF2 force constants of an adsorbate by finite differences in our DFT code, 8 runs (176 atoms): 1,629 to 4,893 s each on 16 vCPUs (AMD EPYC, Intel Xeon)."]}